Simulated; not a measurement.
{"material": "amorphous Sr₀.₆Si₀.₄O₁.₄ on Si", "family": "amorphous insulators on silicon, germanium and other cubic channels", "design": {"channel": "Si", "host": "Sr", "guest": "Si", "share": 0.4, "nitrogen": 0}, "what": "one periodic stack of amorphous Sr₀.₆Si₀.₄O₁.₄ and Si(001), with two interfaces", "formula": "Sr30O86Si108", "method": "A stack is periodic, with two abrupt interfaces on Si(001), and has no native oxide, interlayer, hydrogen or fixed charge. The insulator has just enough extra anions to take the electrons of the faces' cut bonds. The insulator was melted and quenched between the faces by the learned potential PET-MAD, with every mass set to 25 u, under restraints that keep the channel whole, its back bonds free of anions, the anions apart and the film unpolarised. Then r²SCAN relaxed it for up to about eight steps at one k-point, with the channel's inner planes held, and lined up the two sides by the potentials at their atoms. The insulator's edges are medians over 6 cells of the glass alone, which PET-MAD quenched and r²SCAN relaxed. They are from PBE0 with 1/ε∞ of exact exchange, in one snapshot of PET-MAD's zero-point and 300 K vibrations. The channel's edges are HSE06's at r²SCAN's lattice, with the valence edge raised as spin–orbit coupling raises r²SCAN's. The code is our DFT code, but for the channel's lattice and spin–orbit shift and the glass's ε∞, which are VASP's.", "check_against_measurements": {"summary": "This method failed its check, against internal photoemission from one group on 12 channels and photoemission from seven groups on silicon. Between channels, a change in the insulator's conduction edge over the channel's valence edge was 0.68 eV off (root mean square), where 0.5 was allowed and predicting no change gives 0.70. A change of insulator was 0.69 eV off for electrons, against 0.64, and 0.87 for holes, against 0.92. Without silica, both were about twice as far off as predicting no change. Against internal photoemission, the conduction edges of insulators other than silica lay 0.5 eV too low on silicon, on average, and 0.5 eV too high on germanium. Barriers for holes were 0.7 eV too high on average, and Al₂O₃'s and HfO₂'s on silicon 0.9 to 2.3 eV too high. Nine of the alloy channels weren't compared, SiGe among them. The channel's gap, which the barrier for electrons subtracts, is unchecked, as are the density, the permittivity and the bonds.", "properties": {}}, "caveats": ["The potential feels no long-range field, and it sets where the ions near the interface end up, and so the interface's dipole. Melting eight pairs again in r²SCAN moved their mean barriers by up to 0.7 eV, and the standard errors leave that out.", "A stack has a gap if r²SCAN gives it over 0.3 eV at its one k-point. The others are averaged in, and the mean is unsound if they are the majority.", "By our own rule, a cell is partly crystallised if its cations' strongest Bragg peak is over half a perfect crystal's. Glassy ones have 0.15 to 0.4 of it, and some lie between.", "The hybrid's gaps of these glasses can miss those of real films by about 2 eV either way. Silica's is 9.9 eV against a measured 8.9 (Afanas'ev and Stesmans, 2000)."], "this_stack": {"electron_barrier_ev": 2.02, "hole_barrier_ev": 3.235, "r2scan_gap_at_one_k_point_ev": 1.268}, "mean_of_all_stacks": {"electron_barrier_ev": 1.841, "hole_barrier_ev": 3.411, "percent_with_a_gap": 100.0}, "partly_crystallised": false, "strongest_bragg_peak_of_the_cations": 0.152, "mean_atom_of_the_channel_faces": {"bonds_to_insulator_anions": 2.0, "bonds_to_insulator_cations": 0.0, "bonds_along_the_face": 0.0, "share_with_under_four_bonds": 0.0}, "largest_force_left_ev_angstrom": 0.097, "quench_ps": 13.8, "structure_from_learned_potential": {"lattice_angstrom": [[10.88, 0.0, 0.0], [0.0, 10.88, 0.0], [0.0, 0.0, 34.012]], "sites_fractional": [["Si", 0.0261, 0.0226, 0.3991], ["Si", 0.2325, 0.2255, 0.4], ["Si", 0.0058, 0.5177, 0.4039], ["Si", 0.2282, 0.7199, 0.4061], ["Si", 0.5209, 0.0083, 0.3963], ["Si", 0.7368, 0.2152, 0.4019], ["Si", 0.5174, 0.5241, 0.3997], ["Si", 0.7232, 0.7313, 0.3963], ["Si", 0.1199, 0.3743, 0.3636], ["Si", 0.3731, 0.1192, 0.3599], ["Si", 0.1314, 0.8703, 0.3636], ["Si", 0.3708, 0.6257, 0.3612], ["Si", 0.6289, 0.3714, 0.3641], ["Si", 0.8785, 0.1218, 0.3592], ["Si", 0.6228, 0.8708, 0.3556], ["Si", 0.8724, 0.6219, 0.3605], ["Si", 1.0, 0.2526, 0.3205], ["Si", 0.2492, 0.9949, 0.3204], ["Si", 0.9993, 0.7518, 0.3216], ["Si", 0.2474, 0.4962, 0.3215], ["Si", 0.4989, 0.2516, 0.3216], ["Si", 0.7526, 0.9983, 0.3189], ["Si", 0.4934, 0.7468, 0.3188], ["Si", 0.7484, 0.496, 0.3209], ["Si", 0.125, 0.125, 0.2799], ["Si", 0.375, 0.375, 0.2799], ["Si", 0.125, 0.625, 0.2799], ["Si", 0.375, 0.875, 0.2799], ["Si", 0.625, 0.125, 0.2799], ["Si", 0.875, 0.375, 0.2799], ["Si", 0.625, 0.625, 0.2799], ["Si", 0.875, 0.875, 0.2799], ["Si", 0.0, 0.0, 0.2399], ["Si", 0.25, 0.25, 0.2399], ["Si", 0.0, 0.5, 0.2399], ["Si", 0.25, 0.75, 0.2399], ["Si", 0.5, 0.0, 0.2399], ["Si", 0.75, 0.25, 0.2399], ["Si", 0.5, 0.5, 0.2399], ["Si", 0.75, 0.75, 0.2399], ["Si", 0.125, 0.375, 0.1999], ["Si", 0.375, 0.125, 0.1999], ["Si", 0.125, 0.875, 0.1999], ["Si", 0.375, 0.625, 0.1999], ["Si", 0.625, 0.375, 0.1999], ["Si", 0.875, 0.125, 0.1999], ["Si", 0.625, 0.875, 0.1999], ["Si", 0.875, 0.625, 0.1999], ["Si", 0.0, 0.25, 0.1599], ["Si", 0.25, 0.0, 0.1599], ["Si", 0.0, 0.75, 0.1599], ["Si", 0.25, 0.5, 0.1599], ["Si", 0.5, 0.25, 0.1599], ["Si", 0.75, 0.0, 0.1599], ["Si", 0.5, 0.75, 0.1599], ["Si", 0.75, 0.5, 0.1599], ["Si", 0.125, 0.125, 0.12], ["Si", 0.375, 0.375, 0.12], ["Si", 0.125, 0.625, 0.12], ["Si", 0.375, 0.875, 0.12], ["Si", 0.625, 0.125, 0.12], ["Si", 0.875, 0.375, 0.12], ["Si", 0.625, 0.625, 0.12], ["Si", 0.875, 0.875, 0.12], ["Si", 0.9998, 0.0046, 0.0788], ["Si", 0.247, 0.2521, 0.0782], ["Si", 0.0023, 0.504, 0.0774], ["Si", 0.2467, 0.7492, 0.0789], ["Si", 0.4948, 0.0077, 0.0808], ["Si", 0.7502, 0.2497, 0.0794], ["Si", 0.5003, 0.5019, 0.0792], ["Si", 0.7505, 0.7463, 0.0817], ["Si", 0.1329, 0.3832, 0.0355], ["Si", 0.3703, 0.1265, 0.0373], ["Si", 0.1247, 0.8793, 0.0382], ["Si", 0.3748, 0.6261, 0.0386], ["Si", 0.6269, 0.3759, 0.0392], ["Si", 0.8791, 0.134, 0.0372], ["Si", 0.6204, 0.873, 0.0466], ["Si", 0.8715, 0.6318, 0.0378], ["Si", 0.9878, 0.283, 0.9957], ["Si", 0.2716, 0.977, 0.9963], ["Si", 0.9733, 0.7829, 0.9983], ["Si", 0.2805, 0.4882, 0.9926], ["Si", 0.481, 0.2721, 0.0001], ["Si", 0.7572, 0.9794, 0.0082], ["Si", 0.4858, 0.7748, 0.003], ["Si", 0.7662, 0.4844, 0.9984], ["O", 0.1367, 0.9758, 0.8755], ["O", 0.2733, 0.743, 0.4503], ["O", 0.0065, 0.4405, 0.855], ["O", 0.3647, 0.6611, 0.8761], ["Sr", 0.2717, 0.0451, 0.5654], ["Si", 0.6554, 0.1319, 0.945], ["Si", 0.3523, 0.3044, 0.8094], ["Sr", 0.5953, 0.0848, 0.4853], ["O", 0.4519, 0.2884, 0.7733], ["O", 0.3182, 0.4047, 0.5037], ["O", 0.6263, 0.1192, 0.6421], ["Sr", 0.9692, 0.8424, 0.7403], ["Sr", 0.4795, 0.7618, 0.4736], ["O", 0.8989, 0.099, 0.5635], ["O", 0.1176, 0.8487, 0.6203], ["O", 0.1152, 0.6201, 0.4131], ["Sr", 0.6877, 0.9468, 0.6847], ["Si", 0.516, 0.2267, 0.7335], ["O", 0.8654, 0.292, 0.6132], ["O", 0.0084, 0.7469, 0.9542], ["O", 0.5571, 0.7207, 0.9661], ["O", 0.0734, 0.9693, 0.6891], ["O", 0.2819, 0.8519, 0.6788], ["O", 0.0902, 0.9716, 0.7806], ["O", 0.8536, 0.6104, 0.8802], ["Sr", 0.0096, 0.1687, 0.6584], ["O", 0.3743, 0.6552, 0.7092], ["O", 0.7827, 0.1995, 0.9449], ["O", 0.6847, 0.3102, 0.8774], ["O", 0.2693, 0.1854, 0.8176], ["Si", 0.7148, 0.1577, 0.8692], ["O", 0.3117, 0.2812, 0.4369], ["O", 0.4904, 0.3176, 0.697], ["O", 0.664, 0.0067, 0.9709], ["O", 0.2202, 0.0582, 0.6359], ["O", 0.8301, 0.1346, 0.6992], ["Sr", 0.3329, 0.2543, 0.6468], ["O", 0.1232, 0.1295, 0.4165], ["O", 0.7178, 0.5202, 0.9549], ["Sr", 0.0905, 0.6349, 0.4937], ["O", 0.7522, 0.6321, 0.5846], ["O", 0.6443, 0.7763, 0.6388], ["Si", 0.5903, 0.1121, 0.597], ["O", 0.7868, 0.7464, 0.7127], ["O", 0.8892, 0.7685, 0.6282], ["O", 0.5178, 0.561, 0.5924], ["O", 0.1553, 0.7193, 0.7353], ["Sr", 0.4973, 0.5519, 0.9285], ["O", 0.6237, 0.1153, 0.4088], ["O", 0.4535, 0.9409, 0.5206], ["O", 0.8543, 0.1192, 0.869], ["O", 0.0947, 0.6667, 0.8619], ["O", 0.5196, 0.2931, 0.4834], ["Sr", 0.7526, 0.4316, 0.4783], ["O", 0.8621, 0.8886, 0.9868], ["O", 0.5845, 0.76, 0.5469], ["O", 0.45, 0.3181, 0.8489], ["Si", 0.207, 0.3429, 0.5347], ["O", 0.9474, 0.4874, 0.4459], ["O", 0.6862, 0.5281, 0.7337], ["O", 0.791, 0.2406, 0.445], ["O", 0.6409, 0.4328, 0.8121], ["O", 0.1606, 0.2933, 0.6877], ["Sr", 0.2225, 0.4872, 0.8699], ["O", 0.7872, 0.9766, 0.4914], ["Sr", 0.5243, 0.9521, 0.7861], ["O", 0.5963, 0.7221, 0.8805], ["Sr", 0.7081, 0.3191, 0.6704], ["Si", 0.7902, 0.5993, 0.7084], ["Si", 0.864, 0.8827, 0.4644], ["O", 0.6746, 0.2101, 0.5706], ["Si", 0.1736, 0.9322, 0.6564], ["O", 0.666, 0.2335, 0.7421], ["O", 0.0365, 0.2504, 0.9525], ["O", 0.4495, 0.4824, 0.4412], ["Si", 0.509, 0.8856, 0.5609], ["Sr", 0.1263, 0.515, 0.6997], ["O", 0.6236, 0.5379, 0.5231], ["Sr", 0.9614, 0.4784, 0.583], ["Sr", 0.8717, 0.3874, 0.9134], ["O", 0.6193, 0.6311, 0.4161], ["O", 0.5336, 0.2096, 0.959], ["O", 0.0976, 0.4414, 0.5301], ["Sr", 0.8512, 0.4157, 0.776], ["O", 0.453, 0.1562, 0.5869], ["O", 0.7725, 0.8083, 0.4342], ["O", 0.4655, 0.0889, 0.7303], ["Sr", 0.7584, 0.7341, 0.9314], ["Si", 0.0332, 0.7262, 0.613], ["O", 0.3767, 0.8696, 0.9869], ["O", 0.7349, 0.9971, 0.7556], ["Sr", 0.4889, 0.3657, 0.5552], ["Si", 0.2879, 0.7711, 0.7222], ["Sr", 0.9678, 0.1729, 0.4923], ["O", 0.219, 0.0101, 0.9534], ["O", 0.0766, 0.605, 0.6356], ["Si", 0.971, 0.5881, 0.8505], ["O", 0.4163, 0.8899, 0.8532], ["Si", 0.7867, 0.1337, 0.7455], ["Si", 0.4695, 0.7482, 0.8554], ["O", 0.9231, 0.6182, 0.8061], ["O", 0.4034, 0.8653, 0.5922], ["Sr", 0.1972, 0.8229, 0.8158], ["O", 0.2917, 0.4362, 0.804], ["O", 0.8507, 0.3228, 0.5348], ["O", 0.487, 0.9453, 0.4371], ["O", 0.9612, 0.9715, 0.4394], ["Sr", 0.2282, 0.0749, 0.7386], ["O", 0.8864, 0.3952, 0.9895], ["O", 0.26, 0.5479, 0.9495], ["O", 0.1728, 0.2043, 0.5207], ["Sr", 0.4283, 0.7052, 0.6395], ["Si", 0.7588, 0.6895, 0.6305], ["Sr", 0.8472, 0.8766, 0.5555], ["O", 0.6224, 0.0846, 0.8997], ["Si", 0.6157, 0.6179, 0.5623], ["Sr", 0.9981, 0.0475, 0.9284], ["O", 0.3402, 0.8662, 0.7547], ["Si", 0.5973, 0.3179, 0.837], ["O", 0.7666, 0.5688, 0.6593], ["O", 0.8852, 0.1972, 0.7742], ["Sr", 0.7111, 0.6458, 0.8239], ["Sr", 0.0346, 0.1201, 0.8242], ["Sr", 0.3306, 0.0661, 0.8858], ["O", 0.9178, 0.5275, 0.7178], ["Sr", 0.1959, 0.7743, 0.9187], ["Si", 0.4005, 0.36, 0.4661], ["O", 0.6222, 0.9772, 0.5761], ["O", 0.2717, 0.3395, 0.5778], ["O", 0.6347, 0.1697, 0.827], ["O", 0.9355, 0.7884, 0.4917], ["O", 0.5041, 0.7142, 0.8093], ["O", 0.3922, 0.3838, 0.9825], ["Si", 0.8282, 0.2276, 0.5713], ["O", 0.0182, 0.7048, 0.5664], ["Sr", 0.4768, 0.5318, 0.7595]]}, "structure_after_r2scan": {"lattice_angstrom": [[10.88, 0.0, 0.0], [0.0, 10.88, 0.0], [0.0, 0.0, 34.012]], "sites_fractional": [["Si", 0.0272, 0.0216, 0.398], ["Si", 0.2326, 0.2249, 0.3995], ["Si", 0.0077, 0.5167, 0.4032], ["Si", 0.2291, 0.7201, 0.4051], ["Si", 0.5206, 0.0083, 0.3956], ["Si", 0.737, 0.2149, 0.4011], ["Si", 0.5178, 0.5229, 0.3993], ["Si", 0.7232, 0.7302, 0.3962], ["Si", 0.1208, 0.3736, 0.3634], ["Si", 0.3729, 0.1192, 0.3596], ["Si", 0.1326, 0.8699, 0.363], ["Si", 0.3719, 0.625, 0.361], ["Si", 0.6297, 0.3714, 0.3639], ["Si", 0.879, 0.1217, 0.3589], ["Si", 0.6233, 0.8703, 0.3556], ["Si", 0.8729, 0.6215, 0.3606], ["Si", 0.0005, 0.2524, 0.3201], ["Si", 0.2493, 0.9953, 0.3198], ["Si", 0.9993, 0.7515, 0.3214], ["Si", 0.2476, 0.4961, 0.3212], ["Si", 0.4992, 0.2515, 0.3214], ["Si", 0.7527, 0.998, 0.3187], ["Si", 0.494, 0.7467, 0.3186], ["Si", 0.7485, 0.4966, 0.3206], ["Si", 0.125, 0.125, 0.2799], ["Si", 0.375, 0.375, 0.2799], ["Si", 0.125, 0.625, 0.2799], ["Si", 0.375, 0.875, 0.2799], ["Si", 0.625, 0.125, 0.2799], ["Si", 0.875, 0.375, 0.2799], ["Si", 0.625, 0.625, 0.2799], ["Si", 0.875, 0.875, 0.2799], ["Si", 0.0, 0.0, 0.2399], ["Si", 0.25, 0.25, 0.2399], ["Si", 0.0, 0.5, 0.2399], ["Si", 0.25, 0.75, 0.2399], ["Si", 0.5, 0.0, 0.2399], ["Si", 0.75, 0.25, 0.2399], ["Si", 0.5, 0.5, 0.2399], ["Si", 0.75, 0.75, 0.2399], ["Si", 0.125, 0.375, 0.1999], ["Si", 0.375, 0.125, 0.1999], ["Si", 0.125, 0.875, 0.1999], ["Si", 0.375, 0.625, 0.1999], ["Si", 0.625, 0.375, 0.1999], ["Si", 0.875, 0.125, 0.1999], ["Si", 0.625, 0.875, 0.1999], ["Si", 0.875, 0.625, 0.1999], ["Si", 0.0, 0.25, 0.1599], ["Si", 0.25, 0.0, 0.1599], ["Si", 0.0, 0.75, 0.1599], ["Si", 0.25, 0.5, 0.1599], ["Si", 0.5, 0.25, 0.1599], ["Si", 0.75, 0.0, 0.1599], ["Si", 0.5, 0.75, 0.1599], ["Si", 0.75, 0.5, 0.1599], ["Si", 0.125, 0.125, 0.12], ["Si", 0.375, 0.375, 0.12], ["Si", 0.125, 0.625, 0.12], ["Si", 0.375, 0.875, 0.12], ["Si", 0.625, 0.125, 0.12], ["Si", 0.875, 0.375, 0.12], ["Si", 0.625, 0.625, 0.12], ["Si", 0.875, 0.875, 0.12], ["Si", 0.9998, 0.004, 0.079], ["Si", 0.2479, 0.2518, 0.0783], ["Si", 0.0027, 0.5032, 0.0777], ["Si", 0.2475, 0.7486, 0.0791], ["Si", 0.4953, 0.0071, 0.0811], ["Si", 0.7508, 0.2494, 0.0796], ["Si", 0.5004, 0.5014, 0.0797], ["Si", 0.7511, 0.7459, 0.082], ["Si", 0.133, 0.3825, 0.0358], ["Si", 0.3716, 0.1257, 0.0375], ["Si", 0.125, 0.8784, 0.0386], ["Si", 0.3765, 0.6258, 0.0391], ["Si", 0.6271, 0.3762, 0.0398], ["Si", 0.8792, 0.1334, 0.0376], ["Si", 0.6207, 0.8724, 0.0473], ["Si", 0.8722, 0.6311, 0.0382], ["Si", 0.9882, 0.2809, 0.9965], ["Si", 0.2727, 0.9756, 0.9972], ["Si", 0.9729, 0.7825, 0.9991], ["Si", 0.2814, 0.4878, 0.9938], ["Si", 0.4824, 0.2722, 0.0009], ["Si", 0.7569, 0.9794, 0.0092], ["Si", 0.4883, 0.7744, 0.0035], ["Si", 0.767, 0.4837, 0.9992], ["O", 0.1411, 0.9744, 0.8758], ["O", 0.2731, 0.744, 0.4496], ["O", 0.0102, 0.4355, 0.8571], ["O", 0.3668, 0.663, 0.8765], ["Sr", 0.2773, 0.0568, 0.5645], ["Si", 0.6552, 0.1305, 0.9453], ["Si", 0.3562, 0.3056, 0.8092], ["Sr", 0.6011, 0.0844, 0.4837], ["O", 0.4563, 0.2978, 0.7728], ["O", 0.32, 0.403, 0.5034], ["O", 0.647, 0.1116, 0.6416], ["Sr", 0.9706, 0.8486, 0.7438], ["Sr", 0.478, 0.7646, 0.4727], ["O", 0.9041, 0.0934, 0.5629], ["O", 0.1059, 0.8446, 0.623], ["O", 0.1167, 0.6197, 0.4123], ["Sr", 0.7314, 0.9377, 0.6791], ["Si", 0.5187, 0.2298, 0.7337], ["O", 0.8711, 0.2888, 0.6117], ["O", 0.0077, 0.7487, 0.9545], ["O", 0.5597, 0.7234, 0.966], ["O", 0.0689, 0.973, 0.6901], ["O", 0.2754, 0.8508, 0.679], ["O", 0.0949, 0.9723, 0.7831], ["O", 0.8557, 0.6077, 0.8801], ["Sr", 0.0188, 0.1763, 0.6584], ["O", 0.3643, 0.6505, 0.7086], ["O", 0.7847, 0.1944, 0.9435], ["O", 0.6903, 0.3008, 0.8771], ["O", 0.2727, 0.1858, 0.8155], ["Si", 0.7136, 0.1473, 0.8693], ["O", 0.3107, 0.2795, 0.4368], ["O", 0.5018, 0.3184, 0.6961], ["O", 0.6626, 0.0076, 0.9723], ["O", 0.2158, 0.055, 0.6353], ["O", 0.8414, 0.141, 0.6999], ["Sr", 0.3419, 0.2453, 0.6489], ["O", 0.1234, 0.1286, 0.4161], ["O", 0.7187, 0.5197, 0.9556], ["Sr", 0.0944, 0.6311, 0.4914], ["O", 0.7435, 0.6256, 0.586], ["O", 0.6365, 0.7705, 0.6406], ["Si", 0.601, 0.1065, 0.5974], ["O", 0.8108, 0.7376, 0.7104], ["O", 0.8776, 0.7647, 0.6293], ["O", 0.5078, 0.5593, 0.591], ["O", 0.1478, 0.7186, 0.7351], ["Sr", 0.5001, 0.5543, 0.9293], ["O", 0.6237, 0.1154, 0.4078], ["O", 0.4591, 0.945, 0.5205], ["O", 0.8496, 0.0974, 0.8686], ["O", 0.0965, 0.6629, 0.8626], ["O", 0.5195, 0.2899, 0.483], ["Sr", 0.7546, 0.4302, 0.4771], ["O", 0.8614, 0.8879, 0.988], ["O", 0.5814, 0.7561, 0.5461], ["O", 0.4526, 0.3129, 0.8492], ["Si", 0.2084, 0.3408, 0.5339], ["O", 0.9525, 0.4853, 0.4459], ["O", 0.6893, 0.5448, 0.7398], ["O", 0.7902, 0.2382, 0.4447], ["O", 0.644, 0.4283, 0.8135], ["O", 0.1729, 0.2879, 0.691], ["Sr", 0.2258, 0.4857, 0.8715], ["O", 0.7922, 0.9748, 0.4908], ["Sr", 0.525, 0.9453, 0.7822], ["O", 0.5992, 0.7218, 0.8799], ["Sr", 0.7188, 0.3134, 0.67], ["Si", 0.7929, 0.5913, 0.709], ["Si", 0.867, 0.8797, 0.4636], ["O", 0.681, 0.2037, 0.5695], ["Si", 0.1671, 0.9317, 0.6571], ["O", 0.6688, 0.2288, 0.7426], ["O", 0.0365, 0.2475, 0.9532], ["O", 0.4504, 0.4804, 0.4409], ["Si", 0.5099, 0.8841, 0.5604], ["Sr", 0.1242, 0.5118, 0.7008], ["O", 0.6261, 0.5315, 0.5236], ["Sr", 0.9557, 0.4788, 0.5807], ["Sr", 0.8708, 0.3867, 0.9146], ["O", 0.619, 0.6304, 0.4159], ["O", 0.537, 0.2128, 0.9596], ["O", 0.1052, 0.4464, 0.5322], ["Sr", 0.8498, 0.4086, 0.7774], ["O", 0.4628, 0.1528, 0.5902], ["O", 0.7717, 0.8051, 0.4348], ["O", 0.4576, 0.0964, 0.7316], ["Sr", 0.7619, 0.7336, 0.9311], ["Si", 0.0228, 0.7227, 0.6147], ["O", 0.3775, 0.868, 0.9881], ["O", 0.7404, 0.9908, 0.7519], ["Sr", 0.4917, 0.3589, 0.5546], ["Si", 0.2811, 0.7686, 0.7219], ["Sr", 0.9679, 0.1665, 0.4899], ["O", 0.2208, 0.0076, 0.954], ["O", 0.0645, 0.5997, 0.6368], ["Si", 0.9738, 0.5825, 0.851], ["O", 0.42, 0.8895, 0.8517], ["Si", 0.7901, 0.1305, 0.7452], ["Si", 0.4723, 0.7479, 0.8551], ["O", 0.9271, 0.6089, 0.8063], ["O", 0.4016, 0.8649, 0.5909], ["Sr", 0.2022, 0.8228, 0.8179], ["O", 0.2948, 0.4378, 0.8055], ["O", 0.856, 0.3173, 0.5334], ["O", 0.4874, 0.9475, 0.437], ["O", 0.9632, 0.9675, 0.4382], ["Sr", 0.2265, 0.0807, 0.7402], ["O", 0.8854, 0.3923, 0.9902], ["O", 0.2616, 0.5479, 0.9505], ["O", 0.1686, 0.2061, 0.518], ["Sr", 0.4218, 0.7061, 0.6391], ["Si", 0.7492, 0.6821, 0.6317], ["Sr", 0.8482, 0.8724, 0.5544], ["O", 0.6178, 0.081, 0.9005], ["Si", 0.61, 0.6141, 0.562], ["Sr", 0.9994, 0.0431, 0.9295], ["O", 0.3375, 0.8613, 0.7544], ["Si", 0.6002, 0.3118, 0.8375], ["O", 0.7537, 0.5617, 0.6608], ["O", 0.8841, 0.1895, 0.7764], ["Sr", 0.714, 0.6428, 0.8229], ["Sr", 0.0361, 0.1193, 0.8265], ["Sr", 0.3363, 0.0638, 0.8857], ["O", 0.9083, 0.4965, 0.7146], ["Sr", 0.1979, 0.7717, 0.9205], ["Si", 0.4012, 0.3581, 0.4655], ["O", 0.6264, 0.9698, 0.5768], ["O", 0.2757, 0.3214, 0.5763], ["O", 0.6335, 0.1629, 0.827], ["O", 0.9399, 0.7861, 0.4909], ["O", 0.5051, 0.7109, 0.8091], ["O", 0.3919, 0.3827, 0.9836], ["Si", 0.8345, 0.2225, 0.57], ["O", 0.0091, 0.7038, 0.568], ["Sr", 0.475, 0.5359, 0.76]]}, "definitions": "The barrier for holes is the channel's valence edge less the insulator's, and that for electrons is the insulator's conduction edge less the channel's. By our own rule, the glass's valence edge passes over one filled level for every 20 anions, which in oxides usually puts it 0.2 to 0.7 eV under the highest, and with nitrogen can put it further. Its conduction edge passes over up to as many empty levels that are spread over fewer than ten atoms.", "run_times": ["r²SCAN and HSE06 on the channel's crystal in our DFT code (8 atoms): 26 s on 16 vCPUs (Intel Xeon).", "melt, quench and vibrations of the glass with PET-MAD, 6 runs (108 atoms): 1,565 to 3,192 s each on 4 vCPUs (AMD EPYC).", "r²SCAN relaxation of the glass in our DFT code, 6 runs (108 atoms): 127 to 496 s each on 16 vCPUs (AMD EPYC, Intel Xeon).", "levels of the glass in our DFT code, once with HSE06 and twice with dielectric-dependent PBE0, 6 runs (108 atoms): 203 to 370 s each on 16 vCPUs (AMD EPYC, Intel Xeon).", "melt and quench of the insulator on the channel with PET-MAD, 10 runs (224 atoms): 616 to 2,102 s each on 16 vCPUs (AMD EPYC, Intel Xeon).", "r²SCAN relaxation of the stack in our DFT code, 10 runs (224 atoms): 123 to 232 s each on 16 vCPUs (AMD EPYC, Intel Xeon)."]}